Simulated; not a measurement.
{"formula": "La2Si2O7", "space_group": "P1", "property": "point defect", "of": {"defect": "N on O's site", "site": ["O", "1a", 0.5556, 0.6257, 0.107]}, "method": {"name": "HSE06 supercell at one k-point, with the atoms held where r²SCAN left them after a search in PBEsol, and corrected for its size", "program": "VASP 6.6.1, with our DFT code for the band gap and the permittivities, our DFT code for the search for higher spins, and pydefect 0.10.1 for the correction"}, "notes": ["Charges from +3 to −1 were calculated, in a supercell of 66 atoms whose images lie 9.6 Å apart. There, at one mean-value k-point, away from Γ, VASP relaxed 18 defect structures with PBEsol, and then, with r²SCAN, the best at each charge that the defect held. A relaxation stops, often at its first step in the second functional, once it is predicted to gain under 4 meV more in the first or 8 meV in the second, and that gain is counted. One that runs out of steps may have up to 50 meV left. The size correction (after Kumagai and Oba) uses a static permittivity of 11.5 to 14.9 by axis. Of three sites it is on the one that is lowest at a charge of −1, by 0.64 and 1.02 eV in PBEsol. Its other charges were started only there, and on another site its levels may differ. Of the 14 sites that O has, only three were calculated.", "Only the nearest neighbours are listed, so longer bonds may be left out.", "The remaining notes are on the crystal's structure and ground state.", "The gap in r²SCAN is typically 20 to 30% too narrow, by our tests."], "caution": "Some of these results are doubtful; see the notes after them.", "structure": {"cell": {"a": 6.768, "b": 6.952, "c": 6.988, "alpha": 63.68, "beta": 88.03, "gamma": 88.82}, "sites": [["La", "1a", 0, 0, 0], ["La", "1a", 0.0624, 0.5271, 0.481], ["La", "1a", 0.3081, 0.003, 0.4921], ["La", "1a", 0.5745, 0.4412, 0.8538], ["Si", "1a", 0.1111, 0.4818, 0.9661], ["Si", "1a", 0.4614, 0.8725, 0.0539], ["Si", "1a", 0.5766, 0.4371, 0.3561], ["Si", "1a", 0.8082, 0.0183, 0.497], ["O", "1a", 0.0267, 0.6077, 0.0987], ["O", "1a", 0.2397, 0.6227, 0.7421], ["O", "1a", 0.2565, 0.2794, 0.0967], ["O", "1a", 0.3138, 0.9631, 0.857], ["O", "1a", 0.3205, 0.8202, 0.2652], ["O", "1a", 0.3667, 0.3552, 0.4779], ["O", "1a", 0.5556, 0.6257, 0.107], ["O", "1a", 0.6385, 0.0407, 0.01], ["O", "1a", 0.6437, 0.8488, 0.6441], ["O", "1a", 0.6755, 0.2317, 0.3233], ["O", "1a", 0.7085, 0.5079, 0.4982], ["O", "1a", 0.9316, 0.3906, 0.874], ["O", "1a", 0.9541, 0.9165, 0.3747], ["O", "1a", 0.9636, 0.1155, 0.6073]], "relaxed_in": "r²SCAN", "starting_structure": "a guess, made by putting other elements into another crystal's structure, and relaxing or resizing it with learned potentials"}, "values": {"host_band_gap_eV": 6.16, "stable_charges": null, "transition_levels": [{"charges": "+3/+2", "above_valence_band_eV": null, "below_conduction_band_eV": null}, {"charges": "+2/0", "above_valence_band_eV": null, "below_conduction_band_eV": null}, {"charges": "0/-1", "above_valence_band_eV": 2.04, "below_conduction_band_eV": 4.12}]}, "ground_state": {"method": "r²SCAN", "program": "our DFT code", "energy_above_hull_meV_per_atom": 18, "magnetic_order": "none"}, "notes_on_the_results": {"notes": ["VASP then ran HSE06 on five of the defect's structures and on the perfect cell, with the atoms held. Those are the states that were stable in r²SCAN or might become so, and the hybrid hasn't tested any other charge. The valence-band top is the perfect cell's highest level, moved by r²SCAN's step from its k-point to the true top, and the gap of 6.2 eV is HSE06's by our DFT code.", "The study in r²SCAN has these doubts. The closed shell at a charge of +1 came out unstable beside a stable open one, from whose structure it wasn't started. So a lower form or spin of it may have been missed, and its energy and levels aren't settled. The hybrid ran only on its structures, so a level beside a charge of +1 isn't settled here either.", "The level (+2/0) isn't settled, and came out 1.71 eV above the valence-band top and 4.45 eV below the conduction-band bottom. It takes more than one electron at once (negative U), and there the charge +1 lies 0.23 eV higher. (0/−1) lies 2.04 eV above the valence-band top and 4.12 eV below the conduction-band bottom.", "At a charge of −1, it has 2 Si at 1.67 to 1.70 Å and 1 La at 2.42 Å, where O had 2 Si at 1.66 to 1.70 Å and 1 La at 2.60 Å. At a charge of 0, with one unpaired electron and 76% of the atoms' spin on one N, it has 2 Si at 1.75 Å, where O had 2 Si at 1.66 to 1.70 Å. At a charge of +2, with one unpaired electron and 91% of the atoms' spin on one N and one O, it has 1 O at 1.34 Å and 2 Si at 1.83 Å, where O had 2 Si at 1.66 to 1.70 Å, and lies 0.8 Å off the site, and one Si atom has moved 1.1 Å off its site. At a charge of +3, it has 1 O at 1.25 Å, where O had 2 Si at 1.66 to 1.70 Å (of which 2 Si are now 1.91 Å away), and lies 0.8 Å off the site, and one Si atom has moved 1.2 Å off its site.", "Where a closed shell's last filled and first empty orbitals lay close in energy and were at least partly localised, our DFT code relaxed it in r²SCAN both without spin and as a triplet. For the charge of +3, where they lay 0.53 eV apart, the triplet lies 0.31 eV higher than the closed shell. Our DFT code then ran HSE06 on both spins, each held at its own structure in r²SCAN. In HSE06 the triplet at +3 is 0.62 eV higher than the closed shell. No state with opposed spins and no net moment was sought.", "At a charge of +3, HSE06 leaves a force of 1.7 eV/Å, net of any in the perfect cell, on an atom, so that state might gain up to some tenths of an eV by relaxing.", "Much of the conduction-band bottom lies on La, whose 4f levels r²SCAN misplaces, so the defect's levels are less sure than usual.", "In the study in r²SCAN, the last hole at a charge of +3 is bound hardly more deeply, if at all, than one that traps itself in the perfect crystal, which gains 1.00 eV with its self-interaction avoided. So it may belong or pass to the host, and that charge may not be stable. HSE06 often makes so wide a gap too narrow, by a few tenths of an eV or, in the widest, by over 2 eV, so levels may lie further from one edge or both than is given, and one just inside the true gap may be missed.", "With two or more holes, this defect may have a lower structure than the search found, since the atoms around it can then bond or move in more ways than were tried. So the values that this is likeliest to change aren't given, and the others are for the structures that were found.", "The remaining notes are on the crystal's structure and ground state.", "The crystal lies 18 meV per atom above another structure of this formula, in space group P4_1."], "on_the_method": {"known_error": "Only two deep acceptors' levels were checked, which were 0.06 and 0.13 eV deeper than measured."}}, "run_times": {"this_property": ["Our DFT code, r²SCAN single point (22 atoms, 36 k-points): 34 s on 4 vCPUs (Intel Xeon).", "Our DFT code, HSE06 single point with band energies (22 atoms, 3×3×3 k-mesh, bands at 2 k-points): 97 s on 16 vCPUs (AMD EPYC).", "Our DFT code, r²SCAN single point with band energies (22 atoms, 72 k-points, bands at 4 k-points): 18 s on 16 vCPUs (Intel Xeon).", "Our DFT code, r²SCAN DFPT Γ-point phonons, permittivity and Born charges with their ground state (22 atoms, 36 k-points, further k-points of its own for the field's response): 75 s on 16 vCPUs (AMD EPYC).", "pydefect, finite-size charge corrections, 25 runs: 2 to 4 s each on 4 vCPUs, summing to 61 s.", "Our DFT code, r²SCAN relaxation of a supercell's atoms, to compare its spins, 2 runs (66 atoms, 1 k-point): 34 s (3 steps) and 1.9 min (spin-polarised, 4 steps) on 4 vCPUs (Intel Xeon).", "Our DFT code, HSE06 single point of a supercell, to compare its spins, 2 runs (66 atoms, 1 k-point): 3.4 min and 10 min (spin-polarised) on 4 vCPUs (Intel Xeon).", "Its runs, timed or not, include those on the perfect crystal, and the semilocal search for the defect's structures."]}}